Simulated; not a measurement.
{"formula": "KNaTeO4", "space_group": "P2_1/m", "property": "refractive index and optical absorption", "method": {"name": "r²SCAN by independent particles, moved to HSE06's gap, without excitons, local fields, phonons or spin–orbit coupling", "program": "dft", "known_error": "In our tests on 54 crystals with direct gaps over 1.2 eV, it missed the refractive index measured below the gap by 3% on average, while Abbe numbers were about a quarter too high, and absorption near the edge was often only half the measured."}, "notes": ["If p, d or f levels of Te form a band edge, spin–orbit coupling mixes them, which can brighten a weak or forbidden transition, though not one that parity forbids, and can shrink the spread between polarisations.", "The remaining notes are on the crystal's structure and ground state.", "The gap in r²SCAN is typically 20 to 30% too narrow, by our tests."], "structure": {"cell": {"a": 6.132, "b": 6.143, "c": 7.096, "beta": 106.95}, "sites": [["K", "2e", 0.2257, 0.25, 0.448], ["Na", "2e", 0.3153, 0.25, 0.9673], ["Te", "2e", 0.7727, 0.25, 0.8348], ["O", "2e", 0.9501, 0.25, 0.6693], ["O", "2e", 0.9667, 0.25, 0.0828], ["O", "4f", 0.4259, 0.5207, 0.2092]], "relaxed_in": "r²SCAN", "starting_structure": "a calculated one from the Alexandria database"}, "values": {"refractive_index_at_long_wavelengths": 1.62, "electronic_permittivity": 2.64, "refractive_index_at_589_nm": 1.65, "refractive_index_at_589_nm_by_polarisation": {"along b": 1.63, "along c": 1.64, "perpendicular to the bc plane": 1.68}, "birefringence_at_long_wavelengths": 0.043, "birefringence_at_589_nm": 0.043, "abbe_number": 33, "onset_of_direct_absorption_at_1_per_μm_eV": 4.64, "onset_above_band_gap_eV": 0.04, "onset_of_direct_absorption_at_10_per_μm_eV": 5.2, "direct_absorption_at_589_nm_per_μm": 0, "efficiency_of_an_ideal_solar_cell_0.5_μm_thick_by_direct_absorption_percent": 0.0}, "ground_state": {"method": "r²SCAN", "program": "dft", "energy_above_hull_meV_per_atom": 103, "magnetic_order": "none"}, "notes_on_the_results": {"notes": ["Every transition is moved up by 1.15 eV, which makes the least direct gap 4.60 eV, as in HSE06. That is also its band gap.", "The transition across r²SCAN's least direct gap, at Γ, is weak: its Kane energy 2|p|²/m is 0.89 eV, as a mean over polarisations. That is summed over the 2 transitions within about 0.03 eV of the lowest. The first transition at that point whose mean Kane energy is 1 eV or more lies 0.52 eV higher.", "Some polarisation reaches 1 per μm at 4.61 eV, and at 5.12 eV all of them do, a spread of 0.51 eV. The first polarisation lies along b and the last nearly perpendicular to the ab plane, 90° apart.", "Up to 12 eV, the mean ε₂, smoothed by 0.1 eV, has peaks of 2.1 at 6.4 eV and 5.0 at 9.5 eV.", "The onsets share the error of HSE06's gap. In our tests on crystals other than halides to which it gave 4 to 6 eV, HSE06 missed 14 measured band gaps by 0.4 eV on average, nearly always too narrow, and 28 edges of absorption by as much, either way."]}, "run_times": {"this_property": ["HSE06 single point with band energies (14 atoms, 3×3×3 k-mesh, bands at 8 k-points): 7 s on 16 vCPUs (AMD EPYC).", "r²SCAN single point with independent-particle optics (14 atoms, 72 k-points, 36-point k-mesh for the optics, 109 bands, k·p interpolation between the k-points): 19 s on 4 vCPUs (AMD EPYC).", "r²SCAN single point with independent-particle optics (14 atoms, 72 k-points, 1 k-point for the optics, 25 empty bands): 10 s on 4 vCPUs (AMD EPYC).", "Together these used 3.8 vCPU-minutes."]}}